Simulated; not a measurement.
{"property": "migration barrier of a dopant or an impurity", "host": "MoS2", "host_structure": "bulk 2H", "guest": "Zr", "defect": "interstitial Zr", "charge": 0, "unpaired_electrons": 0, "choice_of_charge": "A rough first look in r²SCAN tried the charges +4, +3, +2, +1 and 0. This one was taken as the lowest of those over part of the gap. It needn't be the stable one at a given Fermi level.", "definition": "The highest point of the lowest path that was found on which the guest can travel without end in at least one direction, counted from the defect's lowest form (a form is a relaxed local minimum), at a fixed charge and spin. As for diffusion in equilibrium, the path needn't pass through that form, though a guest that starts there has to get out of it first. The guest may take a host atom's site while that atom stays beside it (within 3.3 Å for the lowest form, unless the path has a lower one, and about 4.7 Å on the way, or 0.3 Å more in the larger cell). It leaves out the energy to form the defect, and any trapping at others.", "method": "Plane-wave PAW DFT in our DFT code, on the host's measured lattice (Physical Review B 65, 092105, 2002), with the supercell fixed and all atoms free, but for one far atom in each layer, whose two coordinates along the layer were fixed to keep the layers in register. Forms were relaxed from many starts and joined by climbing-image elastic bands, in r²SCAN at 420 eV, in 72 sites with one mean-value k-point. The search then went on from its low forms and hops in 192 sites with one mean-value k-point. In all it took 312 relaxations and 252 bands in r²SCAN. r²SCAN's barrier is from single points on the deciding structures, at 520 eV with 2×2×2 k-points. HSE06's adds to each of those the change from r²SCAN to HSE06 in the 72-site cell, where both relaxed the forms and the bands. HSE06 had no search of its own. The barrier has no spin polarisation. Single points at 420 eV, with the searches' k-points, then tested the lowest form and the highest saddle against r²SCAN's triplet and, if that lay under 2.5 eV above, against a start with opposite spins. Warnings about magnetism can come from those. There is no zero-point, thermal, spin–orbit or added dispersion term.", "known_errors": "Against measured barriers of interstitials, r²SCAN missed 13 in covalent semiconductors, mostly silicon, by 0.11 eV on average (at worst 0.75 too low); 5 of H, Li and He in TiO₂, SnO₂ and In₂O₃ by 0.42 eV on average (at worst 1.15 too low); and 10 loosely measured ones, most in nitrides, by 0.43 eV on average (at worst 1.15 too low). HSE06 did about as well. None was of a halogen or in HfO₂, ZrO₂ or Al₂O₃, and a measured barrier can include trapping or be along a harder direction. The search can miss a lower form or path. A second one, with other random starts and twice the effort, moved 3 of 97 barriers by over 0.1 eV. VASP, on the same structures, came within 0.02 eV of 18 r²SCAN barriers of closed-shell defects in hosts with a gap, on average, and 0.11 at worst.", "doubts": ["Some of these results are doubtful; see the notes after them."], "migration_barrier_eV": {"r2SCAN": 1.06, "HSE06": 1.3}, "r2SCAN_barrier_is_for_travel": "within the (0 0 1) plane", "directions": {"about": "These are r²SCAN's as relaxed, and those by extent count from form A. Directions and planes are in the conventional cell, and stand for their equivalents, which together may span more dimensions than one path does. All but the lowest had a lighter search, and so are upper bounds.", "r2SCAN_barriers_by_extent_of_travel_eV": {"within the (0 0 1) plane": 1.06, "in all three dimensions": 2.38}, "if_it_never_rests_on_a_host_site": {"r2SCAN_barrier_eV": 1.02, "from_a_form_whose_r2SCAN_energy_is_eV": 0.04, "which_is": "Zr between the sites. Nearest to the guest are 6 S at 2.49 Å."}}, "path": {"about": "Structures and energies here are r²SCAN's as relaxed, before the final single points, and energies count from form A. A letter stands for all of a form's copies by symmetry, and a hop may be taken either way. Up to five of the lowest forms are listed, with those on the path. Other atoms than those named may lie well off their sites.", "forms": {"A": {"r2SCAN_energy_eV": 0.0, "is": "Zr 0.4 Å from a site of Mo, with a displaced Mo atom 3.0 Å from it. Nearest to the guest are 6 S at 2.46 to 2.57 Å and 1 Mo at 3.02 Å."}, "B": {"r2SCAN_energy_eV": 0.04, "is": "Zr between the sites. Nearest to the guest are 6 S at 2.49 Å."}, "C": {"r2SCAN_energy_eV": 0.18, "is": "Zr between the sites. Nearest to the guest are 3 S at 2.31 to 2.35 Å and 3 S at 2.66 to 2.77 Å."}, "D": {"r2SCAN_energy_eV": 0.28, "is": "Zr between the sites. Nearest to the guest are 6 S at 2.32 to 2.79 Å."}, "E": {"r2SCAN_energy_eV": 0.29, "is": "Zr on a site of Mo, with a displaced Mo atom 2.9 Å from it. Nearest to the guest are 6 S at 2.45 to 2.72 Å and 1 Mo at 2.85 Å."}}, "hops": [{"hop": 1, "between": ["C", "B"], "largest_moves": "Zr by 0.4 Å and S by 0.4 Å", "r2SCAN_energies_along_it_eV": [0.2, 0.2, 0.34, 0.1, 0.04]}, {"hop": 2, "between": ["C", "C"], "largest_moves": "Zr by 3.2 Å", "r2SCAN_energies_along_it_eV": [0.2, 0.31, 0.6, 1.06, 0.72, 0.32, 0.28, 0.2], "is_the_highest": true, "its_moments_or_occupations_change_on_the_way": true}], "a_sequence_of_hops_that_repeats": [1, 2, 1], "at_the_highest_saddle": "Nearest to the guest are 4 S at 2.29 to 2.43 Å and 1 Mo at 2.79 Å.", "r2SCAN_top_of_the_lowest_path_found_that_passes_through_A_as_relaxed_eV": 2.38}, "other_spins_with_energies_over_this_lowest_form": [{"unpaired_electrons": 2, "lowest_form_eV": {"r2SCAN": 0.18}, "top_of_its_path_eV": {"r2SCAN": 0.96}}, {"unpaired_electrons": 4, "lowest_form_eV": {"r2SCAN_in_the_smaller_cell": 0.26}, "top_of_its_path_eV": {"r2SCAN_in_the_smaller_cell": 1.33}}], "r2SCAN_as_relaxed_by_sites_in_the_supercell_eV": {"72": 1.03, "192": 1.05, "72, for the larger cell's form and saddle": 1.05}, "structures": {"about": "The cells are the host's measured ones. The atoms are those within 4.5 Å of the guest, in Å from it, as r²SCAN relaxed them. The saddle needn't lie beside the lowest form.", "space_group": "P6_3/mmc (194)", "conventional_cell_ang": [[3.169, 0.0, 0.0], [-1.585, 2.744, 0.0], [0.0, 0.0, 12.324]], "supercell_ang": [[12.676, 0.0, 0.0], [-6.338, 10.978, 0.0], [0.0, 0.0, 24.648]], "lowest_form": ["Zr 0.00 0.00 0.00", "S 1.75 1.01 -1.41", "S -1.75 1.01 -1.41", "S 0.00 -2.02 -1.41", "S 1.62 0.94 1.75", "S 0.00 -1.87 1.76", "S -1.62 0.94 1.76", "Mo 0.00 0.00 3.02", "Mo -1.62 -2.78 0.26", "Mo -3.22 -0.02 0.26", "Mo 1.60 2.80 0.26", "Mo -1.60 2.80 0.26", "Mo 3.22 -0.02 0.26", "Mo 1.62 -2.78 0.26", "S 0.00 3.69 -1.28", "S 3.20 -1.85 -1.28", "S -3.20 -1.85 -1.28", "S 0.00 3.65 1.83", "S 3.16 -1.83 1.83", "S -3.16 -1.83 1.83", "S 0.00 0.00 -4.28"], "highest_saddle": ["Zr 0.00 0.00 0.00", "S -0.02 -2.21 -0.63", "S 1.64 1.44 -1.06", "S -0.02 0.58 2.36", "S -1.66 1.42 -1.06", "Mo -0.01 0.66 -2.72", "S 1.57 -2.21 2.21", "S -1.61 -2.21 2.21", "S 3.16 -1.39 -0.98", "S -3.19 -1.39 -0.98", "Mo 1.57 -2.37 -2.49", "Mo -1.61 -2.37 -2.50", "S 3.12 0.52 2.22", "S -3.16 0.52 2.22", "Mo -0.02 -1.33 3.79", "Mo 3.19 0.44 -2.58", "Mo -3.22 0.44 -2.57", "S -0.02 -1.36 -3.98", "S 1.57 3.25 2.22", "S -1.61 3.24 2.22", "S -0.02 4.11 -1.08", "Mo 1.60 1.46 3.84", "Mo -1.65 1.46 3.84", "Mo 1.61 3.22 -2.63", "Mo -1.64 3.21 -2.62"]}, "notes_on_the_results": {"doubts": ["In r²SCAN a form with the displaced host atom further from the guest, or the host further rearranged, lies up to 0.3 eV below the lowest compact form. It isn't the zero here, so the barrier may be too low by that much, or the defect may break up before it travels."]}, "warnings_in_any_run_including_those_set_aside": {"cutoff_below_recommended": "The cutoff of 420 eV is below the recommended 500 eV.", "lost_moment": "At image 1 and image 7 and the last end point: An atom or the cell lost its initial magnetic moment.", "changed_orbitals": "An atom's p, d or f electrons moved to other orbitals or atoms between two SCF runs.", "neb_end_point": "The last end point has a residual force of 0.056 eV/Å, so the barrier from this end point is underestimated.", "neb_electronic_states": "The barrier may be based on energies from two different electronic states.", "barrier_in_doubt": "The path is highest at an end point, so it has no barrier, to the accuracy of force_tolerance.", "changed_spin": "The magnetic moment of an atom or the cell changed by 0.2 Bohr magnetons between two SCF runs.", "gap_may_close": "The band gap may be spurious or overestimated because this calculation uses exact exchange with too few k-points.", "saddle_point": "The electronic state is probably a saddle point of the energy.", "changed_order": "The magnetic order differs from the initial order or from that of an earlier SCF run."}, "run_times": ["a first look at one charge, with several r²SCAN relaxations side by side, in our DFT code (73 atoms): 287 s on 16 vCPUs (AMD EPYC).", "a stretch of the search, which is many r²SCAN relaxations and elastic bands, in our DFT code, 13 runs (73 to 193 atoms): 3,425 to 7,103 s each on 16 vCPUs (AMD EPYC).", "r²SCAN single point, in our DFT code, 11 runs (73 atoms): 12 to 38 s each on 16 vCPUs (AMD EPYC).", "r²SCAN single point, at the higher cutoff and on the finer mesh, in our DFT code, 9 runs (193 atoms): 209 to 671 s each on 16 vCPUs (AMD EPYC).", "relaxations in r²SCAN and then in HSE06, in our DFT code, 5 runs (73 atoms): 84 to 794 s each on 16 vCPUs (AMD EPYC).", "elastic bands in r²SCAN and then in HSE06, with their ends' relaxations, in our DFT code, 4 runs (73 atoms): 1,561 to 3,129 s each on 16 vCPUs (AMD EPYC).", "HSE06 single point, in our DFT code, 2 runs (73 atoms): 83 to 182 s each on 16 vCPUs (AMD EPYC).", "r²SCAN single points that test a closed shell against spin-polarised states, in our DFT code (193 atoms): 905 s on 16 vCPUs (AMD EPYC).", "r²SCAN and HSE06 single points that test a closed shell against spin-polarised states, in our DFT code, 2 runs (73 atoms): 640 to 661 s each on 16 vCPUs (AMD EPYC).", "a stretch of the search, which is many r²SCAN relaxations and elastic bands, in our DFT code, 2 runs (193 atoms): 4,815 to 7,184 s each on 32 vCPUs (AMD EPYC).", "elastic bands in r²SCAN and then in HSE06, with their ends' relaxations, in our DFT code, 2 runs (73 atoms): 2,603 to 3,410 s each on 32 vCPUs (AMD EPYC)."]}